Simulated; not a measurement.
{"formula": "W3TeO12", "space_group": "P1", "property": "surface energy and band edges", "of": {"face": "(1 0 0)", "terminations": ["2 O, with O at 0.59 Å and 2 W at 1.08 Å beneath it as cut", "2 O, with O at 0.59 Å and WTe at 1.09 Å beneath it as cut"]}, "method": {"name": "r²SCAN on a slab, with HSE06 for the band edges that are marked so", "program": "dft", "known_error": "In our tests on ten faces, ionisation energies were on average 0.4 eV off in HSE06 and 0.8 in r²SCAN, and up to 1.1 and 1.7 too low (MgO), and seven faces' affinities 0.3 and 0.4 eV off on average, and up to 0.9 and 1.2; the surface energy is untested."}, "notes": ["The band edges are the crystal's own, and leave out the face's states in the gap, which either side may hold.", "The cut breaks 7.6 W–O (1.91 to 2.05 Å) and 2.5 Te–O (1.91 Å) bonds per nm², for the two new faces together.", "The slab's two sides differ, so its energy and stress are their means, and any pair of numbers is in the order of the terminations.", "The slab is bare and stoichiometric. A learned potential (PET-OMat) chose its cut and starting positions, from which r²SCAN relaxed it, with its middle held. A reconstruction may have been missed.", "The values leave out spin–orbit coupling.", "The remaining notes are on the crystal's structure and ground state.", "The gap in r²SCAN is typically 20 to 30% too narrow, by our tests."], "caution": "Some of these results are doubtful; see the notes after them.", "structure": {"cell": {"a": 5.147, "b": 5.312, "c": 7.391, "alpha": 87.63, "beta": 89.99, "gamma": 89.99}, "sites": [["W", "1a", 0, 0, 0], ["W", "1a", 0.0048, 0.0465, 0.4999], ["W", "1a", 0.4928, 0.5005, 0.0239], ["Te", "1a", 0.4984, 0.5456, 0.5237], ["O", "1a", 0.0888, 0.0458, 0.2665], ["O", "1a", 0.2, 0.3328, 0.9785], ["O", "1a", 0.207, 0.7552, 0.5687], ["O", "1a", 0.2891, 0.2526, 0.5677], ["O", "1a", 0.2993, 0.8332, 0.9754], ["O", "1a", 0.4083, 0.5448, 0.2713], ["O", "1a", 0.5927, 0.5396, 0.7735], ["O", "1a", 0.7047, 0.2388, 0.066], ["O", "1a", 0.7095, 0.8349, 0.4736], ["O", "1a", 0.7893, 0.3345, 0.4745], ["O", "1a", 0.7969, 0.7386, 0.0647], ["O", "1a", 0.9082, 0.0383, 0.768]], "relaxed_in": "r²SCAN", "starting_structure": "a calculated one from the Materials Project", "slab": {"atoms": 48, "thickness_A": 15.4, "surface_cell": {"a": 5.31, "b": 7.39, "gamma": 87.6}}}, "values": {"mean_surface_energy_J_per_m2": 1.06, "ionisation_energy_eV": [9.17, 9.58], "electron_affinity_eV": [6.83, 7.24], "ionisation_energy_hse06_eV": [10.01, 10.44], "electron_affinity_hse06_eV": [6.68, 7.11], "filled_surface_states_above_valence_top_eV": 0.79, "mean_tensile_surface_stress_averaged_over_directions_N_per_m": -0.8, "outer_atoms_move_out_from_slab_middle_A": [{"O": {"least": 0.03, "greatest": 0.54}}, {"O": {"least": -0.04, "greatest": 0.62}}]}, "ground_state": {"method": "r²SCAN", "program": "dft", "energy_above_hull_meV_per_atom": 15, "magnetic_order": "none"}, "notes_on_the_results": {"notes": ["Relaxing moves O atoms by up to 1.9 Å, so the values are of a face that has rearranged, and may no longer end as it was cut."]}, "run_times": {"this_property": ["The learned potential PET-OMat, first guess at the structure, which DFT may not use (16 atoms): 10 s on 4 vCPUs (Intel Xeon).", "The learned potential PET-OMat, screening and relaxations of candidate slabs, 5 runs (at most 128 atoms): from 3.2 min (1 face) to 17 min (13 faces) on 16 vCPUs, summing to 40 min.", "r²SCAN single point, 22 runs: from 9 s (32 atoms, 12 k-points, cell with vacuum) to 6.9 min (192 atoms, 24 k-points, cell with vacuum) on 16 vCPUs (AMD EPYC), summing to 33 min.", "r²SCAN single point, 5 runs: from 16 s (16 atoms, 60 k-points) to 23 s (32 atoms, 6 k-points, cell with vacuum) on 4 vCPUs (AMD EPYC), summing to 1.7 min.", "r²SCAN relaxation in a fixed cell, 5 runs (cell with vacuum): from 23 s (32 atoms, 12 k-points, 9 steps) to 2.9 min (48 atoms, 15 k-points, 10 steps) on 16 vCPUs, summing to 7.0 min.", "r²SCAN single point with band energies (48 atoms, 12 k-points, bands at 29 k-points, cell with vacuum): 55 s on 16 vCPUs (AMD EPYC).", "r²SCAN single point with band energies, 2 runs (16 atoms, bands at 1 k-point): 15 s (32 k-points) and 20 s (54 k-points) on 4 vCPUs (AMD EPYC).", "HSE06 single point, 3 runs: from 25 s (16 atoms, 54 k-points) to 71 s (32 atoms, 12 k-points, cell with vacuum) on 16 vCPUs (AMD EPYC), summing to 2.4 min.", "Together these used 22 vCPU-hours.", "These runs were for 6 cuts of its faces together."]}}